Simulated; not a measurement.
{"formula": "MoS2", "space_group": "P6_3/mmc", "property": "a calculation that gave no result", "of": {"calculation": "band gap's change with temperature"}, "method": {"name": "the non-adiabatic theory of Allen, Heine and Cardona, with r²SCAN's electrons and harmonic phonons from displaced atoms in a supercell", "program": "VASP 6.6.1, and our DFT code for the ground state and the response to a field"}, "notes": ["The remaining notes are on the crystal's structure and ground state.", "A crystal with this formula and space group has been made, but this one began from another, predicted structure, and needn't have the same arrangement of atoms.", "The gap in r²SCAN+rVV10 is typically 20 to 30% too narrow, by our tests."], "structure": {"cell": {"a": 3.171, "c": 13.567}, "sites": [["Mo", "2c", "1/3", "2/3", 0.25], ["S", "4e", 0, 0, 0.1353]], "relaxed_in": "r²SCAN+rVV10", "starting_structure": "a calculated one from the Alexandria database"}, "ground_state": {"method": "r²SCAN+rVV10", "program": "our DFT code", "energy_above_hull_meV_per_atom": 24, "magnetic_order": "none"}, "notes_on_the_results": {"notes": ["In r²SCAN it has an imaginary phonon, of 2i meV, at Γ, so there are no harmonic vibrations to average over. So soft a mode depends on the functional and the meshes, and needn't mean that the crystal distorts.", "The vibrations are calculated without rVV10, in the cell that was relaxed with it, so this may come from the calculation and not from the crystal.", "The remaining notes are on the crystal's structure and ground state.", "The crystal lies 24 meV per atom above another structure of this formula, a measured one (COD 1531960) in space group P6_3/mmc too but with its atoms arranged differently."]}, "run_times": {"this_calculation": ["Our DFT code, r²SCAN single point (6 atoms, 162 k-points): 6 s on 4 vCPUs (AMD EPYC).", "Our DFT code, r²SCAN DFPT permittivity and Born charges with their ground state (6 atoms, 162 k-points, further k-points of its own for the field's response): 18 s on 4 vCPUs (AMD EPYC).", "The learned potential PET-OMAD, relaxation, and quasi-harmonic phonons in supercells (6-atom unit cell): 44 s on 4 vCPUs (Intel Xeon).", "Our DFT code, r²SCAN+rVV10 single point, 4 runs (6 atoms, 432 k-points): 7 to 8 s each on 4 vCPUs (AMD EPYC), summing to 29 s.", "Our DFT code, r²SCAN+rVV10 single point with band energies, 4 runs (6 atoms, 98 k-points, bands at 46 k-points): 7 to 8 s each on 4 vCPUs (AMD EPYC), summing to 30 s."]}}